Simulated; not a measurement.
{"formula": "GeS", "space_group": "Pnma", "property": "an insulator's optical gap, which is its quasiparticle gap less the exciton's binding", "method": {"name": "G₀W₀ with the Wannier–Mott model, starting from the crystal as relaxed in r²SCAN+rVV10", "program": "dft", "as_run": ["Optical gap by G₀W₀, with the Wannier–Mott model in place of the Bethe–Salpeter equation, in the DFT code, from r²SCAN's states on its structure from r²SCAN+rVV10. Spin–orbit coupling, phonons and the ions' screening are left out."], "by_quantity": ["optical gap: G₀W₀ and the Wannier–Mott model, for the lowest exciton, which may be dark or indirect; with the binding by the Wannier–Mott model"], "in_general": "The lowest singlet exciton's binding energy is taken off G₀W₀'s gap from r²SCAN, which copper can make 1 eV too low. Spin–orbit coupling, phonons and the ions' screening are left out. The result missed 45 measured optical gaps above 3 eV by 0.4 eV on average, against HSE06's 0.8. It was 0.3 eV too high in d⁰ and f⁰ oxides under 5 eV, probably partly because our basis is incomplete, and averaged 0.3 too low above 5 eV. The DFT code calculates the quasiparticle levels and solves the equation. Our own scripts extrapolate both in k-points and basis, subtract the binding from the gap, and solve the Wannier–Mott model for an exciton that is too wide.", "caveats": ["No parameter was fitted to measurement, but r²SCAN is G₀W₀'s usual start here because it came nearest to measured gaps in tests, which may have included this crystal."]}, "notes": ["Optical gap by G₀W₀, with the Wannier–Mott model in place of the Bethe–Salpeter equation, in the DFT code, from r²SCAN's states on its structure from r²SCAN+rVV10. Spin–orbit coupling, phonons and the ions' screening are left out."], "caution": "Some of these results are doubtful; see the notes after them.", "structure": {"cell": {"a": 10.574, "b": 3.604, "c": 4.424}, "sites": [["Ge", "4c", 0.1244, 0.25, 0.1302], ["S", "4c", 0.3476, 0.25, 0.9902]], "relaxed_in": "r²SCAN+rVV10", "starting_structure": "a measured one from the Crystallography Open Database"}, "values": {"optical_gap_by_G₀W₀_and_the_Wannier–Mott_model_in_eV": "1.8 (with the binding by the Wannier–Mott model)", "energy_of_the_lowest_direct_exciton_by_G₀W₀_and_the_Wannier–Mott_model_in_eV": 1.8, "excess_of_the_least_direct_gap_over_the_band_gap_by_G₀W₀_before_the_exciton_in_eV": 0, "binding_energy_of_the_exciton_that_the_optical_gap_counts_in_eV": "0.04 (by the Wannier–Mott model)", "band_gap_by_G₀W₀_before_the_exciton_in_eV": 1.84, "is_found_to_have_a_dark_or_weak_lowest_exciton_with_no_bright_line_within_0.4_eV_(counted_as_no_if_its_brightness_isn't_calculated)": false}, "notes_on_the_results": {"notes": ["Band gap by G₀W₀: 1.84 eV, direct, at Γ. Other k-points, in another valley or along a flat band, lie so near an edge in energy that whether the gap is direct is too close to tell. Taken at face value, the conduction band is about as high at a point near k = (0, 0.33, 0) as at Γ. Here k is in the reciprocal axes of the conventional cell.", "The bands' curvature at r²SCAN's least direct gap suggests, by its mean over directions, an exciton with a radius of 24 Å, too wide for the equation's k-meshes, so the equation wasn't tried. The Wannier–Mott model stands in, with r²SCAN's masses and an electronic permittivity of 10.64 by perturbation theory. It gives a binding energy of 0.04 eV. The model is solved variationally, with a hydrogen-like orbit that has its own radius along each axis, since a mean over directions would bind this exciton too weakly. The exciton's brightness isn't calculated.", "Optical gap: 1.80 eV, with a numerical error of about 0.06 eV."], "on_the_method": {"caveats": ["The bands' curvature at r²SCAN's least direct gap suggests, by its mean over directions, an exciton with a radius of 24 Å, too wide for the equation's k-meshes, so the equation wasn't tried. The Wannier–Mott model stands in, with r²SCAN's masses and an electronic permittivity of 10.64 by perturbation theory. It gives a binding energy of 0.04 eV."], "uncertainty_of_the_calculation": {"optical gap": "0.06 eV"}}}, "run_times": {"this_calculation": ["G₀W₀@r²SCAN quasiparticle energies with their ground state, 2 runs (8 atoms, 423 bands, 100 eV screening cutoff): 8.7 min (96 k-points) and 8.8 min (64 k-points) on 16 vCPUs (Intel Xeon).", "G₀W₀@r²SCAN quasiparticle energies with their ground state, 4 runs (8 atoms, 6 k-points): from 20 s (423 bands, 100 eV screening cutoff) to 8.4 min (1,645 bands, 260 eV screening cutoff) on 4 vCPUs (Intel Xeon), summing to 11 min.", "r²SCAN+rVV10 single point with band energies (8 atoms, 60 k-points, bands at 39 k-points): 6 s on 4 vCPUs (Intel Xeon).", "r²SCAN single point, 2 runs (8 atoms): 4 s (60 k-points) and 7 s (240 k-points) on 4 vCPUs (Intel Xeon).", "r²SCAN single point with band energies, 3 runs (8 atoms): from 5 s (60 k-points, bands at 14 k-points) to 10 s (240 k-points, bands at 53 k-points) on 4 vCPUs (Intel Xeon), summing to 24 s.", "r²SCAN DFPT permittivity and Born charges with their ground state (8 atoms, 270 k-points, 1,080-point k-mesh for the field's response in a reduced basis, 2,560-point k-mesh for the sum of the electric susceptibility): 2.0 min on 16 vCPUs (Intel Xeon).", "Together these used 6.0 vCPU-hours."]}}